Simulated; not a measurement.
{"formula": "K2AgRuBr6", "space_group": "R-3m", "property": "orbital make-up of the electronic states", "method": {"name": "r²SCAN+rVV10, with Löwdin's projections of the states", "program": "our DFT code", "known_error": "In our tests on 61 crystals, our DFT code and VASP agreed within 0.05 eV on a centre and 1 point on a share nine times in ten, but another choice of orbitals often changes a share by 10 to 60% of itself, and typically moves a centre by 0.1 eV, or by 0.3 for an early metal's d and 0.7 for a metal's p."}, "notes": ["Our DFT code projects the states on free atoms' orbitals, made orthogonal by Löwdin's method, and our own script averages over energy, so counts and shares are approximate.", "A shell's centre is the mean energy of the middle 80% of its filled states, over all its element's atoms, and its marks are the means around their 10% and 90% points. Its count includes its share of the bonds, so a formally empty shell has one too.", "Energies are from the valence-band top, and states are counted down to −12 eV, or −17 for K 3p and Br 4p. A shell may have gaps between its marks, so its centre is a mean and needn't be a level. Weight in a distant band can pull a mark far out, and the centre too.", "The shares of the highest filled and the lowest empty state are means over any states that are degenerate with them. Those within 0.3 eV can differ, since a flatter band nearby can outweigh that state.", "The rest of the states lies in shells that aren't named, such as most elements' outer s, or in no orbital, as between the atoms. Most metals' empty p shells aren't projected on, so their neighbours' counts and shares take in part of that weight.", "These states are calculated without spin–orbit coupling, which would split Br 4p.", "The remaining notes are on the crystal's structure and ground state.", "Without a U, the gap in r²SCAN+rVV10 of a compound with moments on an open d shell can be several times too narrow.", "r²SCAN+rVV10 can choose the wrong magnetic order, or give one to a crystal that really has none."], "caution": "The crystal's structure or ground state is in some doubt; see the notes after the results.", "values": {"filled_shells": {"K 3p": {"electrons_per_atom": 6.0, "centre_eV": -13.62, "lower_mark_eV": -13.7, "upper_mark_eV": -13.6}, "Ag 4d": {"electrons_per_atom": 9.9, "centre_eV": -3.07, "lower_mark_eV": -4.5, "upper_mark_eV": -1.3}, "Ru 4d": {"electrons_per_atom": 6.8, "centre_eV": -2.12, "lower_mark_eV": -4.6, "upper_mark_eV": -0.1}, "Br 4p": {"electrons_per_atom": 5.5, "centre_eV": -2.84, "lower_mark_eV": -4.7, "upper_mark_eV": -1.1}}, "shares_within_0.3_eV_of_the_valence_band_top_percent": {"Ru 4d": 70, "Br 4p": 26, "Ag 4d": 2, "the rest": 2}, "shares_within_0.3_eV_of_the_conduction_band_bottom_percent": {"Ru 4d": 79, "Br 4p": 18, "the rest": 2}, "shares_of_the_highest_filled_state_percent": {"Ru 4d": 71, "Br 4p": 26, "the rest": 2}, "shares_of_the_lowest_empty_state_percent": {"Ru 4d": 78, "Br 4p": 20, "the rest": 1}}, "structure": {"cell": {"a": 7.347, "c": 37.728}, "sites": [["K", "6c", 0, 0, 0.1235], ["K", "6c", 0, 0, 0.3005], ["Ag", "6c", 0, 0, 0.4169], ["Ru", "3a", 0, 0, 0], ["Ru", "3b", 0, 0, 0.5], ["Br", "18h", 0.1609, 0.8391, 0.0389], ["Br", "18h", 0.1676, 0.8324, 0.4633]], "relaxed_in": "r²SCAN+rVV10", "starting_structure": "a calculated one from the Alexandria database"}, "ground_state": {"method": "r²SCAN+rVV10", "program": "our DFT code", "energy_above_hull_meV_per_atom": 46, "magnetic_order": "antiferromagnetic", "kind_of_order_is_decided_in_this_method": false}, "notes_on_the_results": {"notes": ["The highest energy at which K 3p holds most of the states is −13.53 eV, and the next band begins 7.80 eV above that.", "The remaining notes are on the crystal's structure and ground state.", "The magnetic order is undecided, since the lowest states are too close to rank with confidence. The spins lie 7.3 Å or more apart and hardly couple, so they would be paramagnetic at all but the lowest temperatures.", "The gap depends on the order: in r²SCAN+rVV10 and on the same k-points, another state, with a net moment of 1.0 μB per formula unit, has a gap that is 0.14 eV narrower.", "The ground state leaves out spin–orbit coupling, which is strong on Ru, and can change or remove the moments, and with them the order and any gap."]}, "run_times": {"this_property": ["Our DFT code, r²SCAN+rVV10 single point with density of states (40 atoms, 36 k-points, 200-point k-mesh for the density of states, spin-polarised): 25 min on 16 vCPUs (Intel Xeon).", "Our DFT code, r²SCAN+rVV10 single point with density of states (40 atoms, 96 k-points, 200-point k-mesh for the density of states, spin-polarised): 20 min on 32 vCPUs (Intel Xeon).", "Together these used 17 vCPU-hours."]}}